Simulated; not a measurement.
{"formula": "Sc2Mn12GaGe11", "space_group": "P-6m2", "property": "electric field gradients and quadrupole couplings", "method": {"name": "r²SCAN", "program": "dft", "known_error": "In our tests on 74 crystals, none a known magnet or with a U, 83 quadrupole couplings lay typically 10% from the measured ones, but small ones can be far off, and in four salts with nearly degenerate d orbitals Fe's Mössbauer splittings were mostly 1.6 to 3 times too large."}, "notes": ["The gradients are for atoms at rest. Vzz is the tensor's principal value of largest size. A coupling is the size of eQVzz/h, for the isotope's tabulated quadrupole moment Q (Stone, IAEA, INDC(NDS)-0833, 2021). A site's number counts its element's sites in the structure's order.", "The gradients are those of the magnetic state, whose order, uneven filling of the orbitals or slight distortion can give a site a gradient or an asymmetry that the structure's symmetry forbids. Where it makes a site's atoms differ, the largest is given. An NQR line leaves out the hyperfine field of that order, which would split it.", "The remaining notes are on the crystal's structure and ground state.", "r²SCAN can give a metal moments that are too large, or that the real one lacks, and can choose the wrong order."], "values": {"sites": {"Sc": {"Vzz_1e21_V_per_m2": -0.78, "asymmetry": 0.0, "isotope": "45Sc", "quadrupole_coupling_size_MHz": 4.17, "highest_NQR_line_MHz": 0.893}, "Mn1": {"Vzz_1e21_V_per_m2": -4.86, "asymmetry": 0.65, "isotope": "55Mn", "quadrupole_coupling_size_MHz": 38.8, "highest_NQR_line_MHz": 10.9}, "Mn2": {"Vzz_1e21_V_per_m2": -5.37, "asymmetry": 0.57, "isotope": "55Mn", "quadrupole_coupling_size_MHz": 42.9, "highest_NQR_line_MHz": 12.2}, "Ga": {"Vzz_1e21_V_per_m2": -15.7, "asymmetry": 0.0, "Vzz_axis": "along c", "isotope": "69Ga", "quadrupole_coupling_size_MHz": 65.0, "highest_NQR_line_MHz": 32.5}, "Ge1": {"Vzz_1e21_V_per_m2": -17.3, "asymmetry": 0.0, "isotope": "73Ge", "quadrupole_coupling_size_MHz": 82.1, "highest_NQR_line_MHz": 13.7}, "Ge2": {"Vzz_1e21_V_per_m2": -14.8, "asymmetry": 0.0, "isotope": "73Ge", "quadrupole_coupling_size_MHz": 70.1, "highest_NQR_line_MHz": 11.7}, "Ge3": {"Vzz_1e21_V_per_m2": -17.3, "asymmetry": 0.0, "isotope": "73Ge", "quadrupole_coupling_size_MHz": 81.8, "highest_NQR_line_MHz": 13.6}, "Ge4": {"Vzz_1e21_V_per_m2": -1.53, "asymmetry": 0.0, "isotope": "73Ge", "quadrupole_coupling_size_MHz": 7.26, "highest_NQR_line_MHz": 1.21}, "Ge5": {"Vzz_1e21_V_per_m2": -2.53, "asymmetry": 0.0, "isotope": "73Ge", "quadrupole_coupling_size_MHz": 12.0, "highest_NQR_line_MHz": 2.0}, "Ge6": {"Vzz_1e21_V_per_m2": -11.0, "asymmetry": 0.0, "isotope": "73Ge", "quadrupole_coupling_size_MHz": 52.2, "highest_NQR_line_MHz": 8.69}, "Ge7": {"Vzz_1e21_V_per_m2": -11.2, "asymmetry": 0.0, "isotope": "73Ge", "quadrupole_coupling_size_MHz": 53.2, "highest_NQR_line_MHz": 8.86}}}, "structure": {"cell": {"a": 5.127, "c": 16.253}, "sites": [["Sc", "2g", 0, 0, 0.2505], ["Mn", "6n", 0.5, 0.5, 0.3758], ["Mn", "6n", 0.5005, 0.4995, 0.1269], ["Ga", "1c", "1/3", "2/3", 0], ["Ge", "1d", "1/3", "2/3", 0.5], ["Ge", "1e", "2/3", "1/3", 0], ["Ge", "1f", "2/3", "1/3", 0.5], ["Ge", "2g", 0, 0, 0.0812], ["Ge", "2g", 0, 0, 0.4196], ["Ge", "2h", "1/3", "2/3", 0.2512], ["Ge", "2i", "2/3", "1/3", 0.2515]], "relaxed_in": "r²SCAN", "starting_structure": "a calculated one from the Materials Project"}, "ground_state": {"method": "r²SCAN", "program": "dft", "energy_above_hull_meV_per_atom": 10, "magnetic_order": "ferrimagnetic"}, "notes_on_the_results": {"notes": ["By Löwdin's projections, Ga's p orbital along the axis of Vzz holds 1.01 electrons, and the two across it 0.65 each on average. These counts move charge from anions to cations, so they compare only between sites with like neighbours, and to about 0.03 electron. In our tests such counts followed large changes of a gradient, but not always those of about 10%.", "At Sc, Mn1, Mn2, Ge1, Ge2, Ge3, Ge4, Ge5, Ge6 and Ge7, a coarser mesh of k-points may change the gradient by up to a quarter, or by 0.04 × 10²¹ V/m² where it is small."]}, "run_times": {"this_property": ["r²SCAN single point with electric field gradients, 2 runs (26 atoms, spin-polarised): 88 s (192 k-points) and 1.8 min (400 k-points) on 16 vCPUs.", "r²SCAN single point (26 atoms, 300 k-points, spin-polarised): 92 s on 16 vCPUs (AMD EPYC).", "Together these used 76 vCPU-minutes."]}}